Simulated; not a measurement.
{"formula": "Ba2YAlSe5", "space_group": "P-1", "property": "point defect", "of": {"defect": "Ba vacancy", "site": ["Ba", "2i", 0.1308, 0.4759, 0.2893]}, "method": {"name": "DD-RSH-CAM supercell at one k-point, with the atoms held where r²SCAN+rVV10 left them after a search in PBEsol, and corrected for its size", "program": "VASP 6.6.1, with our DFT code for the band gap and the permittivities, and pydefect 0.10.1 for the correction"}, "notes": ["Charges from +4 to −2 were calculated, in a supercell of 54 atoms whose images lie 10.6 Å apart. There, at one mean-value k-point, away from Γ, VASP relaxed 69 defect structures with PBEsol, and then, with r²SCAN+rVV10, the best at each charge that the defect held. A relaxation stops, often at its first step in the second functional, once it is predicted to gain under 4 meV more in the first or 8 meV in the second, and that gain is counted. One that runs out of steps may have up to 50 meV left. The size correction (after Kumagai and Oba) uses a static permittivity of 11.5 to 12.5 by axis. Of two sites it is on the one that is lowest at a charge of −2, by 0.04 eV in PBEsol. Its other charges were started only there, and on another site its levels may differ.", "The remaining notes are on the crystal's structure and ground state.", "The gap in r²SCAN+rVV10 is typically 20 to 30% too narrow, by our tests."], "caution": "Some of these results are doubtful; see the notes after them.", "structure": {"cell": {"a": 7.293, "b": 8.683, "c": 9.424, "alpha": 103.57, "beta": 102.9, "gamma": 107.46}, "sites": [["Ba", "2i", 0.1308, 0.4759, 0.2893], ["Ba", "2i", 0.1627, 0.991, 0.2951], ["Y", "2i", 0.4977, 0.2295, 0.998], ["Al", "2i", 0.3044, 0.3717, 0.6899], ["Se", "2i", 0.008, 0.7582, 0.5057], ["Se", "2i", 0.2037, 0.9108, 0.9453], ["Se", "2i", 0.2117, 0.4076, 0.9252], ["Se", "2i", 0.4815, 0.6499, 0.6876], ["Se", "2i", 0.488, 0.1866, 0.6852]], "relaxed_in": "r²SCAN+rVV10", "starting_structure": "a guess, made by putting other elements into another crystal's structure, and relaxing or resizing it with learned potentials"}, "values": {"host_band_gap_eV": 3.03, "stable_charges": null, "transition_levels": [{"charges": "+3/+2", "above_valence_band_eV": null, "below_conduction_band_eV": null}, {"charges": "+2/0", "above_valence_band_eV": null, "below_conduction_band_eV": null}, {"charges": "0/-2", "above_valence_band_eV": 1.01, "below_conduction_band_eV": 2.03}]}, "ground_state": {"method": "r²SCAN+rVV10", "program": "our DFT code", "energy_above_hull_meV_per_atom": 0, "magnetic_order": "none"}, "notes_on_the_results": {"notes": ["VASP then ran DD-RSH-CAM on seven of the defect's structures and on the perfect cell, with the atoms held. Those are the states that were stable in r²SCAN or might become so, and the hybrid hasn't tested any other charge. The valence-band top is the perfect cell's highest level, moved by r²SCAN's step from its k-point to the true top, and the gap of 3.0 eV is DD-RSH-CAM's by our DFT code. DD-RSH-CAM's share of exact exchange falls from 100% at short range to 18% at long range, which is the inverse of the crystal's electronic permittivity, and is half way between at 0.4 Å.", "A hybrid can put a charge's structures and spins in another order than r²SCAN+rVV10 does, and tends to favour bonds between anions. So any other one that r²SCAN+rVV10 had relaxed was to be repeated too, if by r²SCAN+rVV10's differences of energy it would come within 0.2 eV of being stable in DD-RSH-CAM, within 0.5 eV at a charge that DD-RSH-CAM hadn't yet run, or within 0.8 eV where it has more such bonds than r²SCAN+rVV10's choice. That added two runs, at a charge of +2 and 0, but none of them changes the stable states. One further state at a charge of +1 was left out, since r²SCAN+rVV10 holds its carriers only loosely. It may be stable all the same.", "As the Fermi level rises through the gap, the defect's charge seems to go from +3 to +2, then 0, then −2. (+2/0) isn't settled: at a charge of +1, its electron might trap itself in so polar a crystal, and no distortion that would trap it was calculated. Whatever that state's energy, the charges +2 and 0 cross 0.73 eV above the valence-band top and 2.30 eV below the conduction-band bottom. The charge of 0 may not be stable at all, since the state at a charge of +1 may lie lower. (0/−2) lies 1.01 eV above the valence-band top and 2.03 eV below the conduction-band bottom. It takes more than one electron at once (negative U), and there the charge −1 lies 0.19 eV higher.", "At a charge of −2, its 8 nearest Se (at first 3.22 to 3.69 Å away) move by up to 0.2 Å outwards, and its 2 nearest Al (at first 3.81 to 3.87 Å away) move by under 0.05 Å on average. At a charge of 0, one Se atom nearby moves 2.3 Å towards the site, and then has 1 Se at 2.42 Å and 1 Al at 2.48 Å. At a charge of +2, one Se atom nearby moves 2.7 Å, into the empty site, and then has 2 Se at 2.40 to 2.47 Å. At a charge of +3, with one unpaired electron and 85% of the atoms' spin on two Se, one Se atom nearby moves 4.1 Å, into the empty site, and then has 5 Se at 2.61 to 2.95 Å.", "At a charge of +4, DD-RSH-CAM leaves a force of 0.8 eV/Å, net of any in the perfect cell, on an atom of a localised state that misses being stable by 0.02 eV, so that state might gain up to some tenths of an eV by relaxing. With self-interaction taken out, the study in r²SCAN traps a hole 0.84 eV from the valence-band top, at a charge of −1. Methods can differ by half an eV or more on such a carrier, even on one structure.", "At a charge of +2 at least one starting structure didn't settle, or rearranged the whole cell, and is left out. At a charge of 0 or above, the vacancy's holes can bond the anions around it in many ways. So further starting structures brought those anions together, or moved one towards the empty site. The most promising new structures, if any, were also relaxed in r²SCAN+rVV10, and count where it finds them clearly lower. A still lower one isn't ruled out. That near the valence-band top, and at so high a charge, (+3/+2) may not lie in the gap at all, given the error of the correction for the cell's size.", "At a charge of +3 it has in effect become Se on Ba's site beside a vacancy of Se. No barrier to that change was calculated, so a plain vacancy may persist, with other levels. Only the nearest neighbours are listed, so longer bonds may be left out.", "Separate calculations, on this crystal or similar ones, suggest that, at a charge of +2, the vacancy may have a lower structure than this search found. So the values that this is estimated to change most aren't given, and others may be off by some tenths of an eV. The other values and notes are for the structures that were found, which may persist behind a barrier that wasn't calculated."], "on_the_method": {"known_error": "This sort of defect wasn't checked systematically, but donors' levels deeper than 0.1 eV were 0.4 eV from measured ones on average, and anion vacancies' 0.2 eV."}}, "run_times": {"this_property": ["Our DFT code, r²SCAN DFPT permittivity and Born charges with their ground state (18 atoms, 36 k-points, further k-points of its own for the field's response): 41 s on 16 vCPUs (AMD EPYC).", "Our DFT code, RPA@r²SCAN dielectric matrix at one q-point with its ground state (18 atoms, 2 k-points, 2,190 empty bands, 100 eV screening cutoff): 52 s on 16 vCPUs (AMD EPYC).", "Our DFT code, DD-RSH-CAM single point (18 atoms, 24 k-points): 6.2 min on 32 vCPUs (Intel Xeon).", "Our DFT code, DD-RSH-CAM's screened stand-in single point with band energies (18 atoms, 24 k-points, bands at 1 k-point): 4.8 min on 32 vCPUs (Intel Xeon).", "Our DFT code, r²SCAN single point (18 atoms, 24 k-points): 19 s on 4 vCPUs (AMD EPYC).", "Our DFT code, r²SCAN single point (18 atoms, 80 k-points): 17 s on 16 vCPUs (AMD EPYC).", "Our DFT code, r²SCAN single point with band energies, 3 runs (18 atoms, 24 k-points): from 10 s (bands at 14 k-points) to 22 s (bands at 93 k-points) on 16 vCPUs (AMD EPYC), summing to 44 s.", "Our DFT code, HSE06 single point with band energies (18 atoms, 24 k-points, bands at 1 k-point): 3.9 min on 32 vCPUs (Intel Xeon).", "Our DFT code, r²SCAN single point with band energies (18 atoms, 36 k-points, bands at 4 k-points): 8 s on 16 vCPUs (AMD EPYC).", "Our DFT code, r²SCAN DFPT Γ-point phonons, permittivity and Born charges with their ground state (18 atoms, 36 k-points, further k-points of its own for the field's response): 94 s on 16 vCPUs (AMD EPYC).", "pydefect, finite-size charge corrections, 66 runs: 1 to 5 s each on 4 vCPUs, summing to 3.0 min.", "Its runs, timed or not, include those on the perfect crystal, and the semilocal search for the defect's structures."]}}